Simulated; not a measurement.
{"formula": "KHoS2", "space_group": "R-3m", "property": "quasiparticle band gap", "method": {"name": "G₀W₀ from r²SCAN, without phonons or spin–orbit coupling", "program": "our DFT code", "known_error": "In our tests on five crystals with 4f electrons in the core, to which it gave 4 to 7 eV, G₀W₀ from r²SCAN lay 0.4 to 2.2 eV above the measured gap, mostly an edge of absorption, which real 4f levels can lower."}, "notes": ["The 4f electrons of Ho are held in the core, so this is the gap between the other bands, and any 4f level inside it is missed. There is no harder PAW file with that core, so every run has the usual one for Ho.", "Excitons absorb light below this gap: by some tens of meV in a covalent semiconductor, by up to several tenths of an eV in an oxide, and by 1 to 4 eV where molecular ions or separate groups, such as NO₂⁻ or VO₄³⁻, hold them.", "Our DFT code gives the quasiparticle levels, and our own scripts extrapolate them in plane waves and k-points and interpolate them onto a denser mesh of k-points.", "Coordinates of k are in the reciprocal axes of the conventional cell.", "The remaining notes are on the crystal's structure and ground state.", "Ho is calculated as trivalent, with its 4f electrons held in the core, so their moment and levels are left out. Its PAW file is pslibrary's, regenerated with an added f projector that was set by agreement with VASP."], "caution": "The crystal's structure or ground state is in some doubt; see the notes after the results.", "values": {"band_gap_eV": 4.07, "gap_type": "indirect", "valence_top_at": "Γ", "conduction_bottom_at": "zone-boundary point k = (0, 0.5, 1)", "least_direct_gap_eV": 4.87, "least_direct_gap_at": "zone-boundary point k = (0, 0.5, 1)", "numerical_error_eV": 0.07, "quasiparticle_weight_at_valence_top": 0.78, "quasiparticle_weight_at_conduction_bottom": 0.81, "gap_between_the_same_states_in_r²SCAN_eV": 2.68, "gap_between_the_same_states_with_bare_exchange_eV": 9.4}, "structure": {"cell": {"a": 3.996, "c": 21.785}, "sites": [["K", "3a", 0, 0, 0], ["Ho", "3b", 0, 0, 0.5], ["S", "6c", 0, 0, 0.2344]], "relaxed_in": "r²SCAN+rVV10", "starting_structure": "a measured one from the Crystallography Open Database"}, "ground_state": {"method": "r²SCAN+rVV10", "program": "our DFT code", "energy_above_hull_meV_per_atom": 0, "band_gap_eV": 2.64, "magnetic_order_without_4f_moments": "none"}, "notes_on_the_results": {"notes": ["G₀W₀ starts from r²SCAN without rVV10, whose gap on this structure is 2.68 eV.", "On 49 k-points, with the screening and the empty bands cut off at 100 eV, G₀W₀'s gap is an unconverged 3.87 eV. Extrapolating the mesh, from 32 and 49 points, changes that by +0.03 eV. Extrapolating the basis, by runs with harder PAW files and cutoffs of up to 400 eV on a coarser mesh, and by a remainder that is fitted to higher cutoffs in small cells, changes it by +0.16 eV. The numerical error is about ±0.07 eV, mostly from the basis.", "The remaining notes are on the crystal's structure and ground state.", "Learned potentials relaxed some other structures of this formula and put them higher, and DFT didn't calculate them, so one may still be lower."]}, "run_times": {"this_property": ["Our DFT code, G₀W₀@r²SCAN quasiparticle energies with their ground state, 6 runs (4 atoms): from 5 s (4 k-points, 244 bands, 100 eV screening cutoff) to 33 s (4 k-points, 1,840 bands, 400 eV screening cutoff) on 4 vCPUs, summing to 75 s.", "Our DFT code, r²SCAN+rVV10 single point with band energies (4 atoms, 108 k-points, bands at 11 k-points): 5 s on 4 vCPUs (AMD EPYC).", "Together these used 5.3 vCPU-minutes."]}}